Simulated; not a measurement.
{"formula": "Rb2NbI4Cl2", "space_group": "C2/m", "property": "refractive index and optical absorption", "method": {"name": "r²SCAN+rVV10 by independent particles, moved to HSE06's gap, without excitons, local fields, phonons or spin–orbit coupling", "program": "dft", "known_error": "We have no test on magnets, and in our tests on 54 other crystals with direct gaps over 1.2 eV, it missed the refractive index measured below the gap by 3% on average."}, "notes": ["Spin–orbit coupling, which is left out, may change the gap and this spectrum.", "The onsets share the error of HSE06's gap. In our one test on a magnet of a 4d or 5d metal HSE06's gap was about 2 eV wider than the measured one, and in 44 magnetic insulators of 3d metals it missed by 0.7 eV on average.", "The remaining notes are on the crystal's structure and ground state.", "Without a U, the gap in r²SCAN+rVV10 of a compound with moments on an open d shell can be several times too narrow.", "r²SCAN+rVV10 can choose the wrong magnetic order, or give one to a crystal that really has none."], "caution": "Some of these results are doubtful; see the notes after them.", "values": {"refractive_index_at_long_wavelengths": 2.11, "electronic_permittivity": 4.44, "refractive_index_at_589_nm": 2.2, "refractive_index_at_589_nm_by_polarisation": {"at 18° from c": 2.04, "at 23° from a": 2.25, "at 21° from b": 2.3}, "birefringence_at_long_wavelengths": 0.05, "birefringence_at_589_nm": 0.265, "abbe_number": null, "onset_of_direct_absorption_at_1_per_μm_eV": 1.76, "onset_above_band_gap_eV": 0.07, "onset_of_direct_absorption_at_10_per_μm_eV": 2.8, "direct_absorption_at_589_nm_per_μm": 0.44, "efficiency_of_an_ideal_solar_cell_0.5_μm_thick_by_direct_absorption_percent": 17.7}, "structure": {"cell": {"a": 12.59, "b": 8.137, "c": 6.349, "beta": 97.09}, "sites": [["Rb", "4i", 0.3464, 0, 0.7102], ["Nb", "2a", 0, 0, 0], ["I", "8j", 0.1048, 0.2486, 0.7888], ["Cl", "4i", 0.1431, 0, 0.2772]], "relaxed_in": "r²SCAN+rVV10", "starting_structure": "a calculated one from the Alexandria database"}, "ground_state": {"method": "r²SCAN+rVV10", "program": "dft", "energy_above_hull_meV_per_atom": 9, "magnetic_order": "antiferromagnetic"}, "notes_on_the_results": {"notes": ["Every transition is moved up by 0.98 eV, which makes the least direct gap 1.72 eV, as in HSE06. The band gap in HSE06 is 1.69 eV, and without phonons nothing is absorbed between the two.", "The transition across r²SCAN+rVV10's least direct gap is forbidden or nearly so: its Kane energy 2|p|²/m is under 0.01 eV. No transition at that point up to 3.0 eV higher has a mean Kane energy of 1 eV.", "Some polarisation reaches 1 per μm at 1.75 eV, but from 2.12 to 2.50 eV none does, and only at 2.69 eV do they all. The first polarisation lies at 12° from c and the last at 46° from a, 56° apart. In between, the strongest absorption falls back to 0.14 per μm, at 2.17 eV.", "Up to 9 eV, the mean ε₂, smoothed by 0.1 eV, has peaks of 0.49 at 1.9 eV, 3.1 at 3.2 eV, 3.4 at 5.2 eV and 5.4 at 8.5 eV.", "Light of 589 nm lies above the direct gap, so the index there is the real part of a complex one, which we haven't tested and which can change fast with the wavelength. The mean index rises by 0.2096 from 656 to 486 nm, for an Abbe number of 5.7, which doesn't count, since the crystal absorbs at or near those wavelengths.", "Sunlight (AM1.5G) offers 22.7 mA/cm² above the band gap of 1.69 eV, of which a film 500 nm thick on a mirror, with no reflection at its front, absorbs 14.0. With only the radiative loss of a perfect absorber with that gap, a film's efficiency would be 17.7%. That is as uncertain as the absorption near the edge.", "The shift exceeds the gap that it corrects, so the strength of the absorption near the edge is uncertain. Where that absorption is strong, the index is uncertain too, even at long wavelengths. In a magnet one shift for all transitions is crude, and those within an ion's own shell, which colour many such crystals, are missing. If p, d or f levels of I form a band edge, spin–orbit coupling mixes them, which can brighten a weak or forbidden transition, though not one that parity forbids, and can shrink the spread between polarisations.", "A weaker band lies below the main absorption, and the onset at 1 per μm may be either's."]}, "run_times": {"this_property": ["HSE06 single point with band energies (18 atoms, 12 k-points, bands at 7 k-points, spin-polarised): 60 s on 32 vCPUs (Intel Xeon).", "r²SCAN+rVV10 single point with independent-particle optics (18 atoms, 72 k-points, 233 bands, k·p interpolation between the k-points, spin-polarised): 73 s on 16 vCPUs (AMD EPYC).", "r²SCAN+rVV10 single point with independent-particle optics (18 atoms, 72 k-points, 1 k-point for the optics, 41 empty bands, spin-polarised): 52 s on 16 vCPUs (AMD EPYC).", "Together these used 65 vCPU-minutes."]}}